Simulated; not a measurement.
{"material": "Pm-3m TbZn(100) on Pm-3m ScPd₃(100)", "family": "joints between two conductors", "design": {"substrate": "ScPd3", "film": "TbZn", "fit": 1}, "method": "One abrupt interface between two stoichiometric slabs in vacuum, at 0 K, with the film strained to the substrate. Indices are on the axes of each space group's standard setting. Each crystal was relaxed beforehand in r²SCAN+rVV10 in VASP. The learned potential PET-MAD ranked its faces and endings, and with D3 chose the arrangement, and but for magnetic metals and some other magnets set the film's thinning and inner displacements and each slab's far face, which DFT holds as they are. r²SCAN+rVV10 in our DFT code (PAW, 480 eV, dipole correction) relaxed up to 6 Å on each side of the interface, and the same atoms of each slab alone, for up to three pairs of endings. The values are those of the pair with the highest work of separation less the cost of its two cuts, which is the potential's less what the bare slabs gain in DFT.", "check_against_measurements": {"summary": "The works were compared with published values for 30 pairs. The 6 pairs of solid elements, whose values rest on estimated surface energies, were 0.27 J/m² off (root mean square), but the 24 of a metal on a carbide, nitride or boride, mostly measured as liquid drops and then raised by 28% (the median by which the solid metals' calculated surface energies exceed their liquids' measured surface tensions), were 1.3 J/m² too high on average, and their differences hardly beat predicting none (1.15 against 1.26 J/m²). The work functions of 41 faces, nearly all of elements, were 0.31 eV off, and 0.11 eV too low on average. Works between other compounds, and the distance, are unchecked. About a fifth of the library was added after this comparison: most of its magnets, ordered alloys and semimetals, every crystal of over 24 atoms, and those with Pr, Nd or a noble gas.", "properties": {"work of separation": {"bar": "missed, with an error in a change of 1.18 J/m², against a bar of 0.45 and 1.44 for predicting no change", "least_change_taken_as_resolved": "1.45 J/m²"}, "contact potential": {"bar": "missed, with an error in a change of 0.41 eV, against a bar of 0.30 and 0.82 for predicting no change", "least_change_taken_as_resolved": "0.45 eV"}}}, "known_limit": "Where our DFT code holds a lanthanide's 4f shell in the core, it uses pslibrary's PAW files with an added f projector. That projector was set by agreement with VASP, so a repeat in VASP isn't wholly independent.", "warnings": ["The 4f electrons of Tb are held in the core, as for a trivalent atom, by pslibrary's PAW files with an added f projector that was set by agreement with VASP.", "Nothing tests how far the two crystals would react in time, or whether this interface could be grown. Other faces, endings or oxygen contents can give very different values."], "substrate": {"formula": "ScPd3", "space_group": "Pm-3m", "lattice_lengths_A": [3.966, 3.966, 3.966], "face": "(100)", "cells_in_the_ending": 1, "outer_planes_before_relaxing": "Pd₂, ScPd at 2.0 Å", "on_the_relaxed_bare_face": "each element's outermost atom lies at a depth of 0.0 Å for Pd and 1.9 Å for Sc", "bare_work_function_eV": 4.81}, "film": {"formula": "TbZn", "space_group": "Pm-3m", "lattice_lengths_A": [3.546, 3.546, 3.546], "face": "(100)", "cells_in_the_ending": 1, "outer_planes_before_relaxing": "Tb, Zn at 1.8 Å", "on_the_relaxed_bare_face": "each element's outermost atom lies at a depth of 0.0 Å for Tb and 1.6 Å for Zn", "note": "The lattice lengths are the unstrained crystal's, and the bare levels the strained film's.", "bare_work_function_eV": 3.13}, "fit": "5 cells of TbZn(100) on 4 of ScPd₃(100), with [02-1] along [010], in 62.9 Å² and 88 atoms; the film is strained by +0.0% and +0.0% in the plane and +0.0% along its normal", "values": {"work_of_separation_J_per_m2": 3.78, "shortest_distance_across_A": 2.5, "contact_potential_eV": -1.68}, "standard_errors": {}, "definitions": {"work_of_separation_J_per_m2": "The energy to part the interface into two relaxed slabs, with the film still strained.", "shortest_distance_across_A": "The shortest distance between an atom of the substrate and one of the film.", "contact_potential_eV": "The film's work function less the substrate's, on the bare faces that join."}, "search": ["the learned potential PET-MAD, with D3's dispersion, relaxed 32 placings of 4 pairs of endings, and has a work of separation of 3.72 J/m² for this one", "ScPd₃ ends, before relaxing and in one cell of its face, in Pd₂, ScPd at 2.0 Å", "TbZn ends, before relaxing and in one cell of its face, in Tb, Zn at 1.8 Å", "the potential has no spin, and was given Y in place of Tb"], "other_endings": ["in the same DFT with TbZn ending in Zn, Tb at 1.8 Å, which ranks 0.20 J/m² behind: contact potential −0.48 eV and work of separation 3.59 J/m², with a bare work function of 4.33 eV for TbZn and Zn–Pd nearest across (its joined cell's furthest atom, of Zn, moved 1.90 Å; less sure, for a rearranged joined cell and a slab that may have changed form)", "in the same DFT with ScPd₃ ending in ScPd, Pd₂ at 2.0 Å and TbZn ending in Zn, Tb at 1.8 Å, which ranks 0.94 J/m² behind: contact potential +0.18 eV and work of separation 2.81 J/m², with a bare work function of 4.15 eV for ScPd₃, a bare work function of 4.33 eV for TbZn and Zn–Pd nearest across (its joined cell's furthest atom, of Zn, moved 1.52 Å; less sure, for a rearranged joined cell)"], "bonding": "shortest distance across 2.50 Å (Tb–Pd, the film's atom first); contacts within 1.17 times their covalent radii and 0.7 Å of both atoms' shortest: Tb–Pd 25.4 per nm² at 2.50–3.29 Å", "structure": {"cell_A": [[7.931, 0.0, 0.0], [0.0, 7.931, 0.0], [0.0, 0.0, 38.4]], "symbols": "Sc Pd Pd Pd Sc Pd Pd Pd Sc Pd Pd Pd Sc Pd Pd Pd Sc Pd Pd Pd Sc Pd Pd Pd Sc Pd Pd Pd Sc Pd Pd Pd Sc Pd Pd Pd Sc Pd Pd Pd Sc Pd Pd Pd Sc Pd Pd Pd Zn Tb Zn Tb Zn Tb Zn Tb Zn Tb Zn Tb Zn Tb Zn Tb Zn Tb Zn Tb Zn Tb Zn Tb Zn Tb Zn Tb Zn Tb Zn Tb Zn Tb Zn Tb Zn Tb Zn Tb", "substrate_atoms": 48, "positions_from_the_learned_potential_A": [[0.0, 7.93, 7.05], [1.98, 1.98, 7.06], [7.93, 1.98, 8.98], [1.98, 7.93, 8.98], [0.0, 7.93, 10.99], [1.98, 1.98, 10.97], [0.0, 1.98, 12.95], [1.97, 0.01, 12.95], [7.91, 0.06, 14.97], [1.92, 1.94, 15.02], [7.92, 2.02, 17.29], [1.99, 7.76, 17.04], [0.0, 3.97, 7.05], [1.98, 5.95, 7.06], [7.93, 5.95, 8.98], [1.98, 3.96, 8.98], [0.0, 3.96, 10.99], [1.98, 5.95, 10.97], [0.0, 5.95, 12.92], [1.98, 3.94, 12.95], [0.05, 3.92, 14.95], [1.92, 5.94, 14.88], [7.91, 5.99, 16.86], [2.13, 3.96, 16.95], [3.97, 7.93, 7.05], [5.94, 1.98, 7.06], [3.96, 1.98, 8.98], [5.95, 7.93, 8.98], [3.97, 7.93, 10.99], [5.95, 1.98, 10.97], [3.97, 1.97, 12.96], [5.96, 0.02, 12.94], [3.94, 0.03, 14.84], [6.02, 2.0, 14.99], [3.98, 1.98, 16.87], [5.78, 7.92, 16.96], [3.97, 3.97, 7.05], [5.94, 5.95, 7.06], [3.96, 5.95, 8.98], [5.95, 3.96, 8.98], [3.97, 3.96, 10.99], [5.95, 5.95, 10.97], [3.96, 5.95, 12.94], [5.97, 3.96, 12.95], [3.98, 3.91, 14.8], [6.01, 5.99, 14.85], [3.98, 5.89, 16.59], [6.0, 4.1, 16.9], [6.34, 5.31, 31.35], [7.13, 7.68, 29.74], [6.35, 5.31, 27.94], [7.14, 7.69, 26.18], [6.34, 5.31, 24.41], [7.14, 7.67, 22.61], [6.27, 5.3, 20.9], [7.39, 7.68, 19.02], [7.93, 2.13, 31.35], [0.79, 4.51, 29.74], [0.0, 2.14, 27.94], [0.79, 4.52, 26.18], [7.93, 2.14, 24.41], [0.78, 4.51, 22.61], [7.91, 2.12, 20.9], [0.58, 4.46, 19.03], [3.17, 3.72, 31.35], [3.96, 6.1, 29.74], [3.17, 3.72, 27.94], [3.96, 6.1, 26.18], [3.17, 3.72, 24.41], [3.96, 6.1, 22.69], [3.17, 3.82, 20.88], [3.97, 6.16, 19.12], [4.76, 0.55, 31.35], [5.55, 2.92, 29.74], [4.76, 0.55, 27.94], [5.55, 2.93, 26.18], [4.76, 0.55, 24.41], [5.53, 2.93, 22.62], [4.78, 0.48, 20.92], [5.53, 2.69, 19.08], [1.58, 6.89, 31.35], [2.38, 1.34, 29.74], [1.59, 6.9, 27.94], [2.38, 1.34, 26.18], [1.58, 6.9, 24.41], [2.39, 1.35, 22.61], [1.65, 6.88, 20.91], [2.35, 1.55, 19.07]], "relaxed_positions_A": [[0.0, 7.93, 7.05], [1.98, 1.98, 7.06], [7.93, 1.98, 8.98], [1.98, 7.93, 8.98], [0.0, 7.93, 10.99], [1.98, 1.98, 10.97], [0.0, 1.98, 12.97], [1.96, 0.01, 12.96], [7.91, 0.05, 14.95], [1.92, 1.94, 15.04], [7.92, 2.02, 17.31], [1.99, 7.74, 17.03], [0.0, 3.97, 7.05], [1.98, 5.95, 7.06], [7.93, 5.95, 8.98], [1.98, 3.96, 8.98], [0.0, 3.96, 10.99], [1.98, 5.95, 10.97], [0.0, 5.95, 12.93], [1.97, 3.95, 12.95], [0.04, 3.93, 14.93], [1.92, 5.94, 14.89], [7.9, 5.99, 16.85], [2.14, 3.98, 16.95], [3.97, 7.93, 7.05], [5.94, 1.98, 7.06], [3.96, 1.98, 8.98], [5.95, 7.93, 8.98], [3.97, 7.93, 10.99], [5.95, 1.98, 10.97], [3.96, 1.98, 12.95], [5.96, 0.02, 12.95], [3.94, 0.04, 14.81], [6.01, 2.0, 15.01], [3.99, 1.98, 16.87], [5.78, 7.91, 16.94], [3.97, 3.97, 7.05], [5.94, 5.95, 7.06], [3.96, 5.95, 8.98], [5.95, 3.96, 8.98], [3.97, 3.96, 10.99], [5.95, 5.95, 10.97], [3.96, 5.95, 12.95], [5.97, 3.96, 12.95], [3.98, 3.91, 14.78], [6.01, 5.98, 14.87], [3.98, 5.91, 16.57], [5.99, 4.1, 16.9], [6.33, 5.3, 31.21], [7.12, 7.68, 29.6], [6.33, 5.3, 27.81], [7.12, 7.68, 26.04], [6.33, 5.3, 24.27], [7.14, 7.67, 22.56], [6.26, 5.3, 20.88], [7.38, 7.68, 18.98], [7.92, 2.12, 31.21], [0.78, 4.5, 29.6], [-0.01, 2.13, 27.81], [0.78, 4.51, 26.04], [7.92, 2.13, 24.27], [0.77, 4.5, 22.55], [7.9, 2.11, 20.84], [0.57, 4.45, 18.98], [3.16, 3.71, 31.21], [3.95, 6.09, 29.6], [3.16, 3.72, 27.81], [3.95, 6.09, 26.04], [3.16, 3.71, 24.27], [3.95, 6.09, 22.62], [3.15, 3.82, 20.85], [3.96, 6.17, 19.05], [4.75, 0.54, 31.21], [5.54, 2.92, 29.6], [4.75, 0.54, 27.81], [5.54, 2.92, 26.04], [4.74, 0.54, 24.27], [5.52, 2.93, 22.55], [4.78, 0.47, 20.89], [5.52, 2.71, 19.03], [1.57, 6.88, 31.21], [2.36, 1.33, 29.6], [1.58, 6.89, 27.81], [2.37, 1.34, 26.04], [1.57, 6.89, 24.27], [2.38, 1.34, 22.53], [1.64, 6.88, 20.88], [2.35, 1.53, 18.99]], "largest_force_eV_per_A": 0.014}, "run_times": ["structure search with the learned potential PET-MAD and D3 (88 atoms): 106 s on 16 vCPUs (Intel Xeon).", "r²SCAN+rVV10 relaxation of a slab in our DFT code, 7 runs (40 to 88 atoms): 19 to 302 s each on 16 vCPUs (AMD EPYC, Intel Xeon).", "r²SCAN+rVV10 single point of a slab in our DFT code, 6 runs (40 to 88 atoms): 24 to 265 s each on 16 vCPUs (AMD EPYC, Intel Xeon).", "r²SCAN+rVV10 single point of a slab in our DFT code (40 atoms): 263 s on 16 vCPUs (Intel Xeon)."]}